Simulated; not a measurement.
{"formula": "Ti2RhAl", "space_group": "F-43m", "property": "Bader charges", "method": {"name": "r²SCAN, with Bader's analysis of the density", "program": "our DFT code", "known_error": "In our tests on over 100 crystals, our DFT code's and VASP's mean charges of an element differed by 0.01 e in the median, and by about 0.3 e at most, in perchlorates, where our DFT code's match a calculation with all the electrons."}, "notes": ["Sites are numbered by element in the order of the structure's list, and are given only where an element's atoms differ by 0.05 e or more.", "A Bader charge is not an oxidation state: in a salt it's usually smaller, and in an alloy it also counts how the atoms share the space.", "Our own script averages the atoms' charges, and gives any maximum of the density on a bond between two like atoms of a non-metal or metalloid to those atoms.", "Electrons between the atoms, as in an electride, count as an atom's unless the density has a maximum there.", "The remaining notes are on the crystal's structure and ground state.", "r²SCAN can give a metal moments that are too large, or that the real one lacks, and can choose the wrong order."], "values": {"mean_charges_e": {"Ti": 1.0, "Rh": -2.69, "Al": 0.7}, "charges_of_unlike_sites_e": {"Ti1": 0.86, "Ti2": 1.14}, "mean_basin_volumes_Å3": {"Ti": 11.5, "Rh": 26.1, "Al": 11.5}}, "structure": {"cell": {"a": 6.237}, "sites": [["Ti", "4a", 0, 0, 0], ["Ti", "4c", 0.25, 0.25, 0.25], ["Rh", "4b", 0.5, 0.5, 0.5], ["Al", "4d", 0.75, 0.75, 0.75]], "relaxed_in": "r²SCAN", "starting_structure": "a calculated one from the Open Quantum Materials Database"}, "ground_state": {"method": "r²SCAN", "program": "our DFT code", "energy_above_hull_meV_per_atom": 72, "magnetic_order": "ferromagnetic"}, "run_times": {"this_property": ["Our DFT code, r²SCAN single point with Bader charges (4 atoms, 3,456 k-points, spin-polarised): 66 s on 4 vCPUs (Intel Xeon)."]}}